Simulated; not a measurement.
{"formula": "Y2ZnSe4", "space_group": "Fd-3m", "property": "band gap under pressure", "method": {"name": "r²SCAN+rVV10, from cells of slightly less and more volume with the shape and atoms relaxed, at 0 K", "program": "dft", "known_error": "In our tests of r²SCAN on nine mostly stiff crystals without moments, the gap's dE/d ln V was on average 1.0 eV from the measured one and its dE/dP 7 meV per GPa, though a soft crystal's error per GPa can be many times that."}, "notes": ["The remaining notes are on the crystal's structure and ground state.", "A real form can lie above another if it is made at high pressure or temperature. DFT can also misrank two forms, as r²SCAN puts rutile above anatase, and hcp Co above bcc."], "caution": "The crystal's structure or ground state is in some doubt; see the notes after the results.", "structure": {"origin_choice": 2, "cell": {"a": 11.412}, "sites": [["Y", "16c", 0, 0, 0], ["Zn", "8b", 0.375, 0.375, 0.375], ["Se", "32e", 0.2492, 0.2492, 0.2492]], "relaxed_in": "r²SCAN+rVV10", "starting_structure": "a calculated one from the Materials Project"}, "values": {"gap_slope_with_pressure_meV_per_GPa": -26.3, "gap_slope_with_log_volume_eV": 1.67, "least_direct_gap_slope_with_log_volume_eV": 1.67, "hydrostatic_bulk_modulus_GPa": 63.5}, "ground_state": {"method": "r²SCAN+rVV10", "program": "dft", "energy_above_hull_meV_per_atom": 47, "band_gap_eV": 0.62, "magnetic_order": "none"}, "notes_on_the_results": {"notes": ["With 2% less and more volume (steps of 0.02 in ln V), and the shape and atoms relaxed, the pressure changes by +1.33 and −1.21 GPa, which is a bulk modulus of 63.5 GPa.", "The r²SCAN+rVV10 gap changes by −35 meV when squeezed and by +31 meV when stretched, so dE/d ln V is 1.67 eV and dE/dP is −26.3 meV per GPa.", "The gap stays direct, so the least direct gap has nearly the same slope.", "The remaining notes are on the crystal's structure and ground state.", "Another structure of this formula, one built by analogy with a form of Y₂ZnS₄, in space group Pnma, lies 24 meV per atom below the crystal.", "At its size, the gap in r²SCAN+rVV10 is typically 20 to 40% too narrow, by our tests, and can be under half the real one."]}, "run_times": {"this_property": ["r²SCAN+rVV10 relaxation in a fixed cell, 3 runs (14 atoms, 5×5×5 k-mesh): from 6 s (1 step) to 10 s (3 steps) on 16 vCPUs (AMD EPYC), summing to 25 s.", "r²SCAN+rVV10 single point with band energies, 3 runs (14 atoms, 4×4×4 k-mesh, bands at 8 k-points): 13 to 14 s each on 4 vCPUs (AMD EPYC), summing to 40 s.", "Together these used 9.3 vCPU-minutes."]}}